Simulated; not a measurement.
{"formula": "ZrIrCu2", "space_group": "I4/mmm", "property": "optical response and colour of a metal", "method": {"name": "r²SCAN", "program": "dft", "known_error": "In our tests on 21 metals, its reflectance near 633 nm missed the measured one by 4 percentage points in the median, but by 19 to 28 in copper, TiN and AuAl₂, and in an earlier test by 38 in VN."}, "notes": ["The spectrum is that of independent particles, without local fields or spin–orbit coupling. The free electrons' damping isn't calculated, but taken as 0.1 eV. The transitions between bands are smeared by 0.1 eV, and their lifetimes, which would smooth peaks and dips, are left out.", "A reflectance is a flat surface's at normal incidence, and the colour is that of its mirror reflection in daylight. They and ε are means over polarisations. The film is free-standing and has that mean ε, and the sunlight is AM1.5G. The sphere is far smaller than the wavelength, and a value for a range is a mean over photon energy.", "r²SCAN puts the filled d bands of Cu too high, so any transitions from them begin too low, in a true metal by some tenths of an eV.", "The lowest plasmon is taken as the first energy at which ε₁ rises through zero with an ε₂ under 2, or under 5 if that zero is sharp. The strongest peak of energy loss can lie far higher. Over 8 eV ε₁ often grazes zero, so the plasmon can be many eV wide, and another zero could have counted. Its energy hasn't been tested against measurement."], "structure": {"cell": {"a": 3.801, "c": 8.067}, "sites": [["Zr", "2a", 0, 0, 0], ["Ir", "2b", 0, 0, 0.5], ["Cu", "4d", 0, 0.5, 0.25]], "relaxed_in": "r²SCAN", "starting_structure": "a calculated one from the Alexandria database"}, "values": {"unscreened_plasma_energy_of_free_electrons_eV": 4.81, "least_unscreened_plasma_energy_over_polarisations_eV": 3.91, "polarisation_of_plasmon_and_onset": "across c", "lowest_plasmon_eV": 15.32, "interband_onset_eV": null, "reflectance_percent": {"450 nm": 57, "550 nm": 55, "633 nm": 50, "650 nm": 49}, "permittivity_at_633_nm": {"ε1": 21, "ε2": 19}, "interband_ε2": {"0.5 eV": 17, "0.75 eV": 12, "1 eV": 8.8, "1.25 eV": 12, "1.5 eV": 14, "2 eV": 20, "3 eV": 33, "5 eV": 9.7}, "colour_CIELAB": {"L*": 78, "a*": -2, "b*": -3, "C*": 4}, "sunlight_absorbed_by_an_opaque_piece_percent": 48, "daylight_through_a_10_nm_film_percent": 15, "width_of_hyperbolic_range_eV": 0.0, "absorption_of_a_small_sphere_in_water_um2_per_um3": {"400 to 700 nm": 6.5, "700 to 1350 nm": 4.6}, "mean_interband_ε2_from_800_to_2500_nm": 12}, "ground_state": {"method": "r²SCAN", "program": "dft", "energy_above_hull_meV_per_atom": 55, "magnetic_order": "none"}, "notes_on_the_results": {"notes": ["The free electrons' plasma energy is 4.81 eV (5.2 across c and 3.9 along c). The plasmon is given for light polarised across c, where the crystal conducts best. That polarisation's ε₁ first rises through zero at 1.03 eV, but with an ε₂ of 12 that is too damped to count as a plasmon. The lowest zero that is sharp, or has little loss, is the plasmon at 15.32 eV.", "Up to 8 eV, the mean ε₂ of the transitions between bands has local peaks of 33 at 2.9 eV and 4.8 at 7.6 eV. For light polarised across c, the ε₂ of the transitions between bands is already over 1 at 0.3 eV, the lowest energy that is looked at, so no onset is given. A clear window, in which it stays under 1 just above the plasmon, is looked for only where the plasmon lies under 5 eV.", "At 633 nm, depending on the polarisation, it reflects 51% across c and 47% along c, a contrast of 4 points.", "Between 0.5 and 5 eV, a small sphere of it in water absorbs with its most prominent peak at 1.01 eV, where its cross-section for each volume is 7.2 μm² per μm³ and ε is −2.0 + 13i for the polarisation that absorbs most. By 5 eV that cross-section has risen further, to 55. The sphere's plasmon needs ε₁ near −3.5 and a small ε₂.", "From 0.84 eV to 1.03 eV, ε₁ is negative for one polarisation and positive for another, and that is the widest of several such stretches. But to count as hyperbolic it has to be larger in size than ε₂ in both, and no such range is 0.05 eV wide. Within that stretch it comes nearest at 0.92 eV, where ε is −9.6 + 16i across c and 4.3 + 7.4i along c."]}, "run_times": {"this_property": ["r²SCAN single point with independent-particle optics (4 atoms, 1,024 k-points, 64 bands, k·p interpolation between the k-points): 38 s on 4 vCPUs (AMD EPYC)."]}}